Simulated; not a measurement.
{"formula": "Ag2CuPdF6", "space_group": "P2_1/c", "property": "magnetic ground state among collinear orders", "method": {"name": "r²SCAN+U (U = 3 eV on Cu)", "program": "dft", "known_error": "It can choose the wrong order, or give one to a crystal that really has none, and on three antiferromagnets of divalent Cu in our tests, r²SCAN with a U made the strongest coupling 1.3 to 1.9 times the measured one. Its competing phases and elements may have used any of our builds. Put on one zero, their energies agreed within 0.13 meV per atom in nine of ten, but about one magnetic run in fifty ended in another state."}, "notes": ["The moments are spins alone, and a site's is that within a sphere whose radius is about 0.4 of its atom's shortest bond.", "A label such as F3 counts that element's sites, in the structure's order.", "Where Cu is beyond divalent, the gap and the moments can be false: r²SCAN with a U gave both to LaCuO₃, whose films are paramagnetic metals (Wang et al., arXiv:2504.07369, 2025)."], "caution": "Some of these results are doubtful; see the notes after them.", "values": {"magnetic_order": "antiferromagnetic", "kind_of_order_is_decided_in_this_method": true, "net_moment_μB_per_formula_unit": 0.0, "site_moments_μB": {"Cu": [0.77, -0.77], "Pd": [1.37, -1.37], "F3": [0.07, -0.07]}, "list_of_orders": [{"order": "the ground state's order (spins opposed in all of the Cu–Pd pairs at 3.95 Å, none at 4.23 Å and none at 6.93 Å)", "energy_meV_per_magnetic_atom": -6.6}, {"order": "spins opposed in all of the Cu–Pd pairs at 3.95 Å, half at 4.23 Å and half at 6.93 Å", "energy_meV_per_magnetic_atom": -3.5}, {"order": "Cu opposed to Pd (spins opposed in all of the Cu–Pd pairs at 3.95 Å, all at 4.23 Å and all at 6.93 Å)", "energy_meV_per_magnetic_atom": 0}, {"order": "spins opposed in half of the Cu–Pd pairs at 3.95 Å, none at 4.23 Å and none at 6.93 Å", "energy_meV_per_magnetic_atom": 31}]}, "structure": {"cell": {"a": 5.583, "b": 5.593, "c": 10.036, "beta": 122.47}, "sites": [["Ag", "4e", 0.2344, 0.0457, 0.7483], ["Cu", "2a", 0, 0, 0], ["Pd", "2d", 0.5, 0, 0.5], ["F", "4e", 0.1366, 0.2163, 0.4525], ["F", "4e", 0.2276, 0.6905, 0.4481], ["F", "4e", 0.3495, 0.0267, 0.2537]], "relaxed_in": "r²SCAN+U (U = 3 eV on Cu)", "starting_structure": "a calculated one from the Alexandria database"}, "ground_state": {"method": "r²SCAN+U", "program": "dft", "energy_above_hull_meV_per_atom": 12}, "notes_on_the_results": {"notes": ["By their coarse meshes of k-points, the list's energies can be several meV off.", "Started from a learned potential's guess instead, DFT relaxes the crystal into another form, with space group P2_1/c and 13.36 Å³ per atom, which is 7 meV per atom lower, and which the energy above the hull doesn't count. That form is antiferromagnetic, with moments of up to 0.78 μB within atomic spheres.", "Spins are opposed in all of the Cu–Pd pairs at 3.95 Å and in none at 4.23 Å. The spins form alternating (010) layers, 2.8 Å apart. The pairs that F bridges at over 140° are Cu–F–Pd at 3.95 Å (148°), all opposed; and Cu–F–Pd at 4.23 Å (151°), all parallel.", "This is the lowest state found from 20 collinear starts. The list's distances and energies, per Cu or Pd atom, are from rougher runs with fewer k-points, on the structure relaxed from parallel spins. With the full k-points, and relaxed only where that promised a gain, this state lies 6.6 meV per Cu or Pd atom below the state that parallel spins led to. Relaxing this order promised next to no gain, so its structure is the one to which the parallel start relaxed. Some spins of a parallel start turned over by themselves, so there is no relaxed parallel state to compare with. The list leaves out further states, from +32 up.", "The electrons with a U may settle in several states, and this is the lowest that a search found in this cell.", "The crystal has moments on Pd, which has no U, and in our tests on such compounds the gap in r²SCAN+U was typically a third of HSE06's."]}}